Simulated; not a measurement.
{"step": "SiI* → I* + Si*", "face": "TiSi(210)", "about": "Part of a network of reactions for the thermal atomic layer deposition of TiSi on itself. The slab was cut from the crystal at rev-vdW-DF2's lattice (a = 6.520, b = 3.632, c = 4.994 Å), and is 8.2 Å thick, with its lowest 56% of atoms held and Si outermost. In rev-vdW-DF2 it had the lowest surface energy of 38 endings of 9 low-index faces that aren't polar, each in its smallest cell, at chemical potentials midway between those of the film's equilibria with its two neighbouring solids. In rev-vdW-DF2's tests of this slab with Cl, CO and an adatom, a finer k-mesh than the energies' moved an energy of adsorption by up to 0.005 eV (0.3%), a wider cell (where the site was the same) by 0.006 eV (0.4%), and more held layers by 0.03 eV (1.6%), where the percentages are of those energies' mean size.", "method": "Plane-wave PAW DFT in our DFT code. rev-vdW-DF2 made the structures and vibrations, from starts that learned potentials proposed, and r²SCAN+rVV10, optB88-vdW and RPBE are single points on those structures. optB88-vdW is close kin to rev-vdW-DF2, so their agreement shows little, and RPBE has no dispersion, so it binds large fragments too weakly. A star marks what is adsorbed. Each fragment is alone in its cell on a clean face, where a film that grows is crowded and rough. Energies are electronic, with no zero-point energy unless they say so. The slab is Ti32Si32, with its lowest 36 atoms held, in a cell of 0.97 nm² by 25 Å, with a dipole correction. Its k-mesh is 2×2 shifted for structures and 3×3 shifted for energies, which are extrapolated from a Gaussian smearing of 0.2 eV. Each energy had a search for lower electronic states. rev-vdW-DF2's also tested for a magnet, and the other methods have spin only where it found one. Wavenumbers are with the slab held still, so by the reduced mass the stretch of a bond to one of its atoms is too low, by up to about half where that atom is much the lighter. Reactants and products are each at their lowest found, and apart, from runs that aren't among those timed here. Atoms count as bonded within 1.22 times the sum of their covalent radii plus 0.1 Å, and hollows of different stacking aren't told apart.", "search": "The learned potential PET-MAD began 18 scans and 40 guesses with the bonds half made, and refined the lowest, which it also tried at 24 other places. Another learned potential climbed from 32 copies of the lowest tops. DFT tried 3 of the lowest paths, and a lower one may exist. Moves between sites and conformers are taken to be faster than the step. One calculator jumped between all these structures, which is the likely cause of any warning on its trajectory's energy.", "known_errors": ["Against 15 barriers of small molecules on Ru, Rh, Ir and NiAl, derived from measurements (three are those of functionals that match molecular beams, one of them RPBE), the mean absolute error was 0.41 eV (46% of the mean size) in rev-vdW-DF2, 0.50 (55%) in r²SCAN+rVV10, 0.35 (39%) in optB88-vdW and 0.16 (18%) in RPBE. On average rev-vdW-DF2 put the 7 from the gas 0.56 eV (77%) too low, the 5 splittings on the surface 0.29 eV (31%) too low and the 3 recombinations 0.28 eV (22%) too high. In rev-vdW-DF2, 29 differences between them of over 0.2 eV (0.87 on average) were 58% off, and 86% had the right sign. So rev-vdW-DF2 missed our pass mark (0.2 eV and 25%, with differences under 50% off and 85% right in sign). RPBE met it. Trends between faces are barely tested. No measured case had a halogen, a precursor or a large ligand, or was on Mo or a silicide.", "A random 162 steps were searched again on PET-MAD alone, about three times as hard and from another seed. In rev-vdW-DF2 its top was over 0.1 eV lower (about 14% of a typical barrier) in 24, and that much higher in 11. Only 10 of the lower ones were converged saddles that lead to the products, and those were at most 0.5 eV lower.", "As a test of the program alone, VASP made r²SCAN+rVV10 single points on the same structures for 1099 steps of smaller fragments without spin. Its barriers differed from our DFT code's by a mean 0.004 eV (0.6% of their mean size), and by at most 0.03."], "outcome": "The top is a saddle that was converged on DFT's forces, with a negative curvature along its mode. DFT relaxations from its two sides gave the structures before and after it. Those could stop at 0.05 eV/Å, so either may be a shelf and no true minimum.", "top_above_the_reactants_eV": {"rev-vdW-DF2": 0.15, "r²SCAN+rVV10": 0.15, "optB88-vdW": 0.13, "RPBE": 0.11, "range": "0.04 eV, 30% of their mean size (0.02 eV without RPBE)"}, "reaction_energy_eV": {"rev-vdW-DF2": -0.21, "r²SCAN+rVV10": -0.27, "optB88-vdW": -0.2, "RPBE": -0.18, "range": "0.09 eV, 42% of their mean size (0.07 eV without RPBE)", "signs": "agree"}, "rates": {"about": "By transition-state theory, at kT/h over the highest in free energy of the top and the two sides, with no tunnelling, diffusion or count of equivalent paths. Where two fragments meet, a constant is per site, and is to be multiplied by both coverages. The adsorbate's atoms vibrate harmonically on a rigid slab, with imaginary modes and those under 50 cm⁻¹ raised to that, which understates the entropy of what is loosely bound.", "°C": [200, 300, 400], "forward": {"rev-vdW-DF2_zero_point_change_to_the_top_eV": -0.01, "rev-vdW-DF2_prefactor_over_the_top_at_300_°C_per_s": "1.8e+12", "log10_rate_constant_per_s": {"rev-vdW-DF2": [10.7, 11.0, 11.2], "r²SCAN+rVV10": [10.7, 11.0, 11.2], "optB88-vdW": [11.0, 11.2, 11.4], "RPBE": [11.1, 11.3, 11.5], "range": [0.4, 0.3, 0.3], "range_without_RPBE": [0.3, 0.2, 0.2]}}, "backward": {"rev-vdW-DF2_zero_point_change_to_the_top_eV": 0.0, "rev-vdW-DF2_prefactor_over_the_top_at_300_°C_per_s": "1.5e+12", "log10_rate_constant_per_s": {"rev-vdW-DF2": [8.3, 9.0, 9.5], "r²SCAN+rVV10": [7.7, 8.5, 9.1], "optB88-vdW": [8.7, 9.3, 9.8], "RPBE": [9.1, 9.7, 10.0], "range": [1.4, 1.2, 0.9], "range_without_RPBE": [1.0, 0.8, 0.7]}}}, "in_rev-vdW-DF2": {"apart": {"SiI*": "Si to 1 Si and 2 Ti; I to 1 Ti", "I*": "I to 2 Ti", "Si*": "Si to 2 Si and 3 Ti"}, "along_the_path": {"before": {"eV_against_the_top_on_the_structures_mesh": -0.15, "parting_Si1–I2_Å": 2.72, "bonded": "Si to 1 Si and 2 Ti; I to 1 Ti"}, "top": {"eV_against_the_top_on_the_structures_mesh": 0.0, "parting_Si1–I2_Å": 3.42, "bonded": "Si to 2 Si and 3 Ti; I to 1 Ti"}, "after": {"eV_against_the_top_on_the_structures_mesh": 0.0, "parting_Si1–I2_Å": 3.56, "bonded": "Si to 2 Si and 3 Ti; I to 1 Ti"}}, "at_the_top": {"bonds_to_the_slab_Å": {"Si1–Si(s)": [2.34, 2.87], "Si1–Ti(s)": [2.64, 2.69, 3.07], "I2–Ti(s)": [2.74]}, "bader_charge_e": -0.67, "bader_charges_e": {"Si1": -0.22, "I2": -0.45}, "work_function_eV": {"clean": 4.59, "with_it": 5.03}, "d_band_centre_of_the_bonded_atoms_when_clean_eV": 1.03, "largest_move_of_a_slab_atom_Å": 0.35, "wavenumbers_cm-1": "13i 25 95 116 159 291", "structure_Å": "Si1 0.00 0.00 1.16; I2 0.81 -3.02 2.54; Si(s) -0.51 -0.79 -0.98; Ti(s) 1.77 0.46 -0.80; Ti(s) 1.13 -2.54 -0.14; Ti(s) -1.07 1.83 -0.41; Si(s) -2.64 -0.26 0.06"}}, "run_times": ["a search for a fragment's poses with the learned potential PET-MAD (66 atoms): 89 s on 16 vCPUs (AMD EPYC).", "a search for a step's saddles with the learned potential PET-MAD (66 atoms): 415 s on 16 vCPUs (AMD EPYC).", "rev-vdW-DF2 search for a saddle and its ends in our DFT code, with the learned potential PET-MAD choosing the steps, 2 runs (66 atoms): 231 to 653 s each on 16 vCPUs (AMD EPYC, Intel Xeon).", "rev-vdW-DF2 relaxation of a slab in our DFT code (64 atoms): 52 s on 16 vCPUs (Intel Xeon).", "rev-vdW-DF2 single point on a slab in our DFT code, with a search for lower electronic states, 3 runs (64 to 66 atoms): 60 to 227 s each on 16 vCPUs (AMD EPYC, Intel Xeon).", "r²SCAN+rVV10 single point on a slab in our DFT code, with a search for lower electronic states, 2 runs (64 to 66 atoms): 113 to 346 s each on 16 vCPUs (AMD EPYC, Intel Xeon).", "optB88-vdW single point on a slab in our DFT code, with a search for lower electronic states, 2 runs (64 to 66 atoms): 37 to 72 s each on 16 vCPUs (AMD EPYC, Intel Xeon).", "RPBE single point on a slab in our DFT code, with a search for lower electronic states, 2 runs (64 to 66 atoms): 32 to 69 s each on 16 vCPUs (Intel Xeon).", "searches for saddles and their ends with a learned potential, and not DFT (66 atoms): 17 s on one shared H100.", "rev-vdW-DF2 force constants of an adsorbate by finite differences in our DFT code (66 atoms): 87 s on 16 vCPUs (AMD EPYC)."]}